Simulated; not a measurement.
{"formula": "HfVSe4", "space_group": "C2/m", "property": "magnetic ground state among collinear orders", "method": {"name": "r²SCAN+rVV10", "program": "dft", "known_error": "On metals of V to Ni other than oxides and halides in our tests, it told rightly whether a magnet has a net moment or is an antiferromagnet in 82 of 96, made strong magnets' net moments 14% too large on average, and gave moments to 13 of 22 that have no magnetic order. Its competing phases and elements may have used any of our builds. Put on one zero, their energies agreed within 0.13 meV per atom in nine of ten, but about one magnetic run in fifty ended in another state."}, "notes": ["The moments are spins alone, and a site's is that within a sphere whose radius is about 0.4 of its atom's shortest bond.", "A label such as Se1 counts that element's sites, in the structure's order.", "The values with spin–orbit coupling rest on a further run, with no atom moved and the spins started along c. All the others leave it out.", "The polarisation is averaged over about 0.1 eV.", "Moments that are too large can reverse the polarisation's sign, as they do in iron.", "In our tests, without rVV10, r²SCAN made most magnetic metals' net moments too large, a few by over half. A weak moment can be several times too large, and even a large one may not be real.", "Without a U, r²SCAN+rVV10 can turn an insulating sulfide or selenide with moments into a metal, as r²SCAN did GaV₄S₈ in our tests, though most such metals had no gap in HSE06 either."], "caution": "Some of these results are doubtful; see the notes after them.", "values": {"magnetic_order": "ferromagnetic", "kind_of_order_is_decided_in_this_method": false, "net_moment_μB_per_formula_unit": 1.15, "magnetisation_T": 0.095, "site_moments_μB": {"V": 1.38, "Se1": -0.12, "Se2": -0.06}, "spin_polarisation_at_fermi_level_percent": 56, "with_spin_orbit": {"sizes_of_spin_moments_μB": {"V": 1.39}, "net_spin_moment_μB_per_formula_unit": 1.18}, "without_it_on_the_same_k_points": {"sizes_of_spin_moments_μB": {"V": 1.37}, "net_spin_moment_μB_per_formula_unit": 1.13}, "list_of_orders": [{"order": "parallel spins", "energy_meV_per_magnetic_atom": 0}, {"order": "spins opposed in none of the V–V pairs at 3.58 Å, none at 6.22 Å and all at 6.64 Å", "energy_meV_per_magnetic_atom": 1.3}, {"order": "spins opposed in none of the V–V pairs at 3.58 Å, half at 6.22 Å and none at 6.64 Å", "energy_meV_per_magnetic_atom": 44}, {"order": "spins opposed in half of the V–V pairs at 3.58 Å, none at 6.22 Å and 1/4 at 6.64 Å", "energy_meV_per_magnetic_atom": 69}, {"order": "spins opposed in all of the V–V pairs at 3.58 Å, all at 6.22 Å and half at 6.64 Å", "energy_meV_per_magnetic_atom": 76}]}, "structure": {"cell": {"a": 12.796, "b": 3.582, "c": 6.217, "beta": 98.8}, "sites": [["Hf", "2a", 0, 0, 0], ["V", "2d", 0, 0.5, 0.5], ["Se", "4i", 0.1204, 0, 0.3857], ["Se", "4i", 0.3743, 0, 0.1366]], "relaxed_in": "r²SCAN+rVV10", "starting_structure": "a calculated one from the Alexandria database"}, "ground_state": {"method": "r²SCAN+rVV10", "program": "dft", "energy_above_hull_meV_per_atom": 61}, "notes_on_the_results": {"notes": ["By their coarse meshes of k-points, the list's energies can be several meV off.", "The magnetic order is undecided, since the lowest states are too close to rank with confidence. One of them has opposed spins and no net moment, and the values are for another.", "This is the lowest state found from 13 collinear starts. The list's distances and energies, per V, are from rougher runs with fewer k-points, on the structure relaxed from parallel spins. With the two compared states relaxed and with the full k-points, the best other state lies 1.2 meV per V higher. The list leaves out further states, from +84 up."]}}